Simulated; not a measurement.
{"formula": "Tl2PbP2O7", "space_group": "R32", "property": "spin–orbit splittings at the band edges", "method": {"name": "r²SCAN with spin–orbit coupling", "program": "dft", "known_error": "In our tests on 11 semiconductors with no atom heavier than tellurium, r²SCAN's split-off energies were typically 5% under the measured ones (in Carrier and Wei, arXiv:cond-mat/0403409), while its gaps are usually too narrow, and its spin splittings have had only one test against measurement (Sakano et al., arXiv:1205.3005)."}, "notes": ["The bands, and so the gap, were made self-consistent with spin–orbit coupling, with no atom moved.", "Coordinates of k are in the reciprocal axes of the conventional cell.", "The remaining notes are on the crystal's structure and ground state.", "The gap in r²SCAN is typically 20 to 30% too narrow, by our tests.", "With spin–orbit coupling a gap in r²SCAN is usually too narrow, so it needn't be nearer the real one than the gap without."], "structure": {"cell": {"a": 5.725, "c": 21.507}, "sites": [["Tl", "6c", 0, 0, 0.2005], ["Pb", "3a", 0, 0, 0], ["P", "6c", 0, 0, 0.4248], ["O", "3b", 0, 0, 0.5], ["O", "18f", 0.0442, 0.2763, 0.5933]], "relaxed_in": "r²SCAN", "starting_structure": "a calculated one from the Alexandria database"}, "values": {"r²SCAN_gap_without_the_coupling_eV": 2.99, "r²SCAN_gap_with_the_coupling_eV": 2.76, "valence_top_at": "zone-boundary point k = (0, 0, 1.5)", "conduction_bottom_at": "near k = (0.33, 0.33, 0)", "valence_spin_splitting_meV": 0, "valence_spin_splitting_coefficient_α_eV_Å": "under 0.05", "conduction_spin_splitting_meV": 37}, "ground_state": {"method": "r²SCAN", "program": "dft", "energy_above_hull_meV_per_atom": 49, "magnetic_order": "none"}, "notes_on_the_results": {"notes": ["Without the coupling, neither edge is a threefold level that lies clear of the other bands, so no split-off energy is given.", "Spins at the valence edge: the band's two branches lie within 1 meV of each other. Near the zone-boundary point k = (0, 0, 1.5) they have no splitting that is linear in k, or one with a coefficient under 0.05 eV Å. The fit gives about 0.012, which is too small to be resolved here.", "Spins at the conduction edge: the band's two branches lie 37 meV apart. The edge is a valley away from the k-points at which time reversal makes them meet, so it has no linear coefficient."]}, "run_times": {"this_property": ["r²SCAN+SOC single point with band energies (12 atoms, 4×4×4 k-mesh, with a search for the band edges over many further k-points): 37 s on 16 vCPUs (Intel Xeon)."]}}